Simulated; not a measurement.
{"formula": "GaHf2Te4", "space_group": "C2/m", "property": "optical response and colour of a metal", "method": {"name": "r²SCAN+rVV10", "program": "dft", "known_error": "In our tests on 21 metals, its reflectance near 633 nm missed the measured one by 4 percentage points in the median, but by 19 to 28 in copper, TiN and AuAl₂, and in an earlier test by 38 in VN."}, "notes": ["The spectrum is that of independent particles, without local fields or spin–orbit coupling. The free electrons' damping isn't calculated, but taken as 0.1 eV. The transitions between bands are smeared by 0.1 eV, and their lifetimes, which would smooth peaks and dips, are left out.", "A reflectance is a flat surface's at normal incidence, and the colour is that of its mirror reflection in daylight. They and ε are means over polarisations. The film is free-standing and has that mean ε, and the sunlight is AM1.5G. The sphere is far smaller than the wavelength, and a value for a range is a mean over photon energy. The dip is the lowest clear local minimum from 390 to 750 nm, and its place is only rough.", "The lowest plasmon is taken as the first energy at which ε₁ rises through zero with an ε₂ under 2, or under 5 if that zero is sharp. The strongest peak of energy loss can lie far higher."], "structure": {"cell": {"a": 17.016, "b": 3.965, "c": 6.877, "beta": 113.32}, "sites": [["Ga", "2a", 0, 0, 0], ["Hf", "4i", 0.2524, 0, 0.2602], ["Te", "4i", 0.1347, 0, 0.4708], ["Te", "4i", 0.3605, 0, 0.0259]], "relaxed_in": "r²SCAN+rVV10", "starting_structure": "a calculated one from the Alexandria database"}, "values": {"unscreened_plasma_energy_of_free_electrons_eV": 2.94, "least_unscreened_plasma_energy_over_polarisations_eV": 1.87, "polarisation_of_plasmon_and_onset": "in the direction in which the crystal conducts best", "lowest_plasmon_eV": 0.85, "interband_onset_eV": null, "width_of_clear_window_above_plasmon_eV": 0.0, "reflectance_percent": {"450 nm": 28, "550 nm": 35, "633 nm": 44, "650 nm": 45}, "permittivity_at_633_nm": {"ε1": 3.3, "ε2": 10}, "dip_in_reflectance": {"wavelength_nm": 470, "reflectance_percent": 28}, "interband_ε2": {"0.5 eV": 3.1, "0.75 eV": 2.9, "1 eV": 1.8, "1.25 eV": 7.7, "1.5 eV": 13, "2 eV": 9.0, "3 eV": 7.2, "5 eV": 12}, "colour_CIELAB": {"L*": 66, "a*": 6, "b*": 10, "C*": 11}, "sunlight_absorbed_by_an_opaque_piece_percent": 61, "daylight_through_a_10_nm_film_percent": 48, "width_of_hyperbolic_range_eV": 0.17, "absorption_of_a_small_sphere_in_water_um2_per_um3": {"400 to 700 nm": 14, "700 to 1350 nm": 3.7}, "mean_interband_ε2_from_800_to_2500_nm": 5.6}, "ground_state": {"method": "r²SCAN+rVV10", "program": "dft", "energy_above_hull_meV_per_atom": 131, "magnetic_order": "none"}, "notes_on_the_results": {"notes": ["The free electrons' plasma energy is 2.94 eV (3.5 along b, 3.2 along c and 1.9 perpendicular to the bc plane). The plasmon is given for light polarised in the direction in which the crystal conducts best. With the transitions between bands, the lowest plasmon lies at 0.85 eV, where that polarisation's ε₁ rises through zero and ε₂, with the free electrons' part, is 3.4. With such a loss a zero counts only if its width is under a fifth of its energy, and this one's width is 0.13 eV, which depends on the assumed damping.", "Up to 8 eV, the mean ε₂ of the transitions between bands has local peaks of 14 at 1.6 eV and 13 at 4.6 eV. For light polarised in the direction in which the crystal conducts best, the ε₂ of the transitions between bands is already over 1 at 0.3 eV, the lowest energy that is looked at, so no onset is given. It is over 1 at the plasmon, so no clear window, in which it would stay under 1, opens there.", "At 633 nm, by axis, ε is −2.7 + 11i at 3° from c, −0.69 + 12i along b and 13 + 6.9i nearly perpendicular to the bc plane. Depending on the polarisation, the reflectance runs from 36 to 49%, a contrast of 13 points.", "Between 0.5 and 5 eV, a small sphere of it in water absorbs with its most prominent peak at 0.80 eV, where its cross-section for each volume is 12 μm² per μm³ and ε is −2.7 + 3.9i for the polarisation that absorbs most. By 5 eV that cross-section has risen further, to 44. The sphere's plasmon needs ε₁ near −3.5 and a small ε₂.", "From 0.60 eV to 0.77 eV the crystal is hyperbolic: ε₁ is negative for one polarisation and positive for another, and in both larger in size than ε₂. The loss matters least at 0.68 eV, where ε is −10 + 5.9i along b and 5.6 + 3.2i perpendicular to the bc plane. Its lower end is set by the positive ε₁, and just beyond it ε is 3.9 + 4.0i nearly perpendicular to the bc plane. Its upper end is set by the negative ε₁, and just beyond it ε is −3.8 + 4.2i along b."]}, "run_times": {"this_property": ["r²SCAN+rVV10 single point with independent-particle optics (7 atoms, 405 k-points, 134 bands, k·p interpolation between the k-points): 40 s on 16 vCPUs (AMD EPYC)."]}}